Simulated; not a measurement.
{"formula": "TlCeSe2", "space_group": "R-3m", "property": "effective masses", "method": {"name": "r²SCAN+rVV10 without spin–orbit coupling or phonons, as the bare bands' conductivity masses, averaged over each edge's carriers at 300 K", "program": "The DFT code and BoltzTraP2 26.3.1"}, "notes": ["A carrier's mass is the harmonic mean over directions.", "The distance to the next band is the least at one k-point, among the states within 0.1 eV of the edge.", "The masses are averaged over magnetic domains.", "Spin–orbit coupling on its heavy atoms can change the masses markedly.", "The moments are held in their order, which a real crystal may have lost at 300 K. Another order, even of nearly the same energy, can halve or double a heavy mass.", "Values are capped at 50 mₑ. A heavier mass is only rough, and the interpolation's noise can make it far too light.", "The remaining notes are on the crystal's structure and ground state.", "r²SCAN leaves the 4f electron of trivalent Ce at the Fermi level, which can make an insulator a metal. A partly filled 4f shell has several states in r²SCAN, and a calculation can end in one that is up to 0.1 eV per atom above the lowest.", "r²SCAN+rVV10 can choose the wrong magnetic order, or give one to a crystal that really has none."], "caution": "Some of these results are doubtful; see the notes after them.", "values": {"electron_mass_mₑ": 10, "electron_masses_by_direction_mₑ": {"in the ab plane": 8.1, "along c": 23}, "electron_density_of_states_mass_mₑ": 18, "effective_density_of_conduction_states_at_300_K_per_cm3": 1.9e+21, "distance_to_the_next_conduction_band_of_its_spin_eV": 0.0, "hole_mass_mₑ": "over 50", "hole_masses_by_direction_mₑ": {"in the ab plane": "over 50", "along c": "over 50"}, "hole_density_of_states_mass_mₑ": 26, "effective_density_of_valence_states_at_300_K_per_cm3": 3.4e+21, "distance_to_the_next_valence_band_of_its_spin_eV": 0.61}, "structure": {"cell": {"a": 4.336, "c": 22.85}, "sites": [["Tl", "3a", 0, 0, 0], ["Ce", "3b", 0, 0, 0.5], ["Se", "6c", 0, 0, 0.2376]], "relaxed_in": "r²SCAN+rVV10", "starting_structure": "a calculated one from the Open Quantum Materials Database"}, "ground_state": {"method": "r²SCAN+rVV10", "program": "dft", "energy_above_hull_meV_per_atom": 0, "magnetic_order": "antiferromagnetic", "kind_of_order_is_decided_in_this_method": false}, "notes_on_the_results": {"notes": ["Holes: 65 mₑ in the ab plane and 9700 along c, with a harmonic mean of 97. Their density-of-states mass, with all bands and valleys, is 26.5 mₑ. At the edge's own wavevector, the next band of its spin lies 1.97 eV lower. Among the states within 0.1 eV of the edge, that vertical distance falls to about 0.61 eV.", "The gap of these bands, 0.94 eV, is well under HSE06's, 2.11, so their edges may be other states than the real ones, or have other shapes.", "The conduction band may be cerium's 4f, which r²SCAN misplaces.", "The magnetic cell is twice as large as the crystal's primitive cell. That folds the bands, so the next band can be the same one, brought from another wavevector.", "The remaining notes are on the crystal's structure and ground state.", "The magnetic order is undecided, since the lowest states are too close to rank with confidence.", "Beside the open 4f shell of trivalent Ce, the gap in r²SCAN+rVV10 usually opens at the 4f levels, and one of this size was typically a third of HSE06's in our tests."], "on_the_method": {"known_error": "We have no test on magnets or on bands as narrow as its electrons' and holes', whose masses depend strongly on the functional, and whose real carriers often hop as small polarons."}}, "run_times": {"this_property": ["r²SCAN+rVV10 single point with band energies, 6 runs (8 atoms, 196 k-points, spin-polarised): from 49 s (bands at 2 k-points) to 2.1 min (bands at 320 k-points) on 16 vCPUs, summing to 7.2 min.", "BoltzTraP2, band interpolation and Boltzmann transport (8 atoms, 12 bands, 415 irreducible k-points): 9 s on 4 vCPUs (Intel Xeon).", "Together these used 1.9 vCPU-hours."]}}